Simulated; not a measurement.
{"series": "The ions of IrOₙ, in the gas", "what_changes": "the number of O ligands, n", "about": "These values are gathered from the members' own records, and the series may have further members that aren't given here. A pair of members is compared in the methods that have both. The methods disagree on it if two put it in opposite orders, each by more than any stated margin, and it's otherwise too close to tell if one is within that margin. Signs are counted likewise. A percentage is null where the mean size is within the margin. Agreement between methods doesn't show that they're right.", "quantities": [{"quantity": "the vertical ionisation energy, in eV", "methods_and_checks": ["Single points in PySCF, in a triple-zeta basis with diffuse functions (quadruple zeta for CCSD(T)), on ωB97X-D3(BJ) structures, with a shared spin–orbit shift and, unless the value is vertical, zero-point energy. A member may never have been made. The check that follows covers only the members that are marked as within it. On 24 measured vertical ionisation energies of transition metals' compounds (d⁰ and d¹⁰ halides and oxides, metallocenes and two carbonyls), ωB97M-V is off by a mean of 0.22 eV (2.3%), which passes the limit of 5% that was set beforehand, as do its trends."], "members": [{"member": "IrO", "note": "The methods disagree on the spin of IrO: the doublet is lower in r²SCAN-D4, by up to 0.04 eV. The relaxed IrO is taken as the quartet in every method.", "ωB97M-V": 9.37, "PBE0-D3(BJ)": 9.28, "r²SCAN-D4": 9.15, "B2GP-PLYP-D3(BJ)": 9.45, "CCSD(T)": 9.28}, {"member": "IrO2", "note": "ωB97M-V is 0.41 eV from CCSD(T) for this value, so the main value is unsure.", "ωB97M-V": 11.0, "PBE0-D3(BJ)": 11.0, "r²SCAN-D4": 11.02, "B2GP-PLYP-D3(BJ)": 10.49, "CCSD(T)": 10.59}, {"member": "IrO3", "note": "ωB97M-V is 0.82 eV from CCSD(T) for this value, so the main value is unsure. CCSD(T) is unsure, since its triples move it by 0.74 eV for this value. Its own record has more doubts.", "ωB97M-V": 10.94, "PBE0-D3(BJ)": 10.91, "r²SCAN-D4": 10.63, "B2GP-PLYP-D3(BJ)": 9.21, "CCSD(T)": 10.11}, {"member": "IrO4", "note": "ωB97M-V is 1.00 eV from CCSD(T) for this value, so the main value is unsure. CCSD(T) is unsure, since its triples move it by 0.97 eV for this value. Its own record has more doubts.", "ωB97M-V": 10.61, "PBE0-D3(BJ)": 10.39, "r²SCAN-D4": 9.93, "B2GP-PLYP-D3(BJ)": 9.08, "CCSD(T)": 9.61}], "agreement": {"margin": 0.05, "all methods": {"on_each_member's_sign": {"agree": 4, "disagree": 0}, "on_each_pair's_order": {"agree": 4, "disagree": 2}}, "PBE0-D3(BJ) against ωB97M-V": {"on_each_member's_sign": {"agree": 4, "disagree": 0}, "on_each_pair's_order": {"agree": 6, "disagree": 0}, "mean_difference": -0.085, "mean_absolute_difference_as_percent_of_the_mean_size": 0.8, "mean_absolute_difference_in_changes_between_members_as_percent_of_their_mean_size": 13.8}, "r²SCAN-D4 against ωB97M-V": {"on_each_member's_sign": {"agree": 4, "disagree": 0}, "on_each_pair's_order": {"agree": 6, "disagree": 0}, "mean_difference": -0.297, "mean_absolute_difference_as_percent_of_the_mean_size": 2.9, "mean_absolute_difference_in_changes_between_members_as_percent_of_their_mean_size": 42.0}, "B2GP-PLYP-D3(BJ) against ωB97M-V": {"on_each_member's_sign": {"agree": 4, "disagree": 0}, "on_each_pair's_order": {"agree": 4, "disagree": 2}, "mean_difference": -0.922, "mean_absolute_difference_as_percent_of_the_mean_size": 9.2, "mean_absolute_difference_in_changes_between_members_as_percent_of_their_mean_size": 123.6}, "CCSD(T) against ωB97M-V": {"on_each_member's_sign": {"agree": 4, "disagree": 0}, "on_each_pair's_order": {"agree": 6, "disagree": 0}, "mean_difference": -0.583, "mean_absolute_difference_as_percent_of_the_mean_size": 5.6, "mean_absolute_difference_in_changes_between_members_as_percent_of_their_mean_size": 60.3}}}, {"quantity": "the adiabatic ionisation energy, in eV", "methods_and_checks": ["Single points in PySCF, in a triple-zeta basis with diffuse functions (quadruple zeta for CCSD(T)), on ωB97X-D3(BJ) structures, with a shared spin–orbit shift and, unless the value is vertical, zero-point energy. A member may never have been made. Each ion has the lowest form that any start reached. Other isomers weren't searched for, and may lie lower. The check that follows covers only the members that are marked as within it. On 23 measured adiabatic ionisation energies of transition metals' compounds (small oxides, carbonyls, Cp compounds and three monofluorides), ωB97M-V is off by a mean of 0.22 eV (2.9%), which passes the limit of 5% that was set beforehand, as do its trends."], "members": [{"member": "IrO", "note": "The methods disagree on the spin of IrO: the doublet is lower in r²SCAN-D4, by up to 0.04 eV. The relaxed IrO is taken as the quartet in every method.", "ωB97M-V": 9.36, "PBE0-D3(BJ)": 9.28, "r²SCAN-D4": 9.14, "B2GP-PLYP-D3(BJ)": 9.46, "CCSD(T)": 9.27}, {"member": "IrO2", "ωB97M-V": 10.64, "PBE0-D3(BJ)": 10.57, "r²SCAN-D4": 10.39, "B2GP-PLYP-D3(BJ)": 10.21, "CCSD(T)": 10.35}, {"member": "IrO3", "note": "ωB97M-V is 0.54 eV from CCSD(T) for this value, so the main value is unsure. The double hybrid lies 1.24 eV outside the other functionals' range for this value. Either side may be wrong, as where one determinant describes a species badly. Its own record has more doubts.", "ωB97M-V": 10.68, "PBE0-D3(BJ)": 10.69, "r²SCAN-D4": 10.51, "B2GP-PLYP-D3(BJ)": 9.27, "CCSD(T)": 10.14}, {"member": "IrO4", "note": "ωB97M-V is 0.61 eV from CCSD(T) for this value, so the main value is unsure. CCSD(T) is unsure, since its triples move it by 0.63 eV for this value. Its own record has more doubts.", "ωB97M-V": 10.36, "PBE0-D3(BJ)": 10.19, "r²SCAN-D4": 9.87, "B2GP-PLYP-D3(BJ)": 9.37, "CCSD(T)": 9.75}], "agreement": {"margin": 0.05, "all methods": {"on_each_member's_sign": {"agree": 4, "disagree": 0}, "on_each_pair's_order": {"agree": 2, "disagree": 4}}, "PBE0-D3(BJ) against ωB97M-V": {"on_each_member's_sign": {"agree": 4, "disagree": 0}, "on_each_pair's_order": {"agree": 5, "disagree": 0, "too_close_to_tell": 1}, "mean_difference": -0.0775, "mean_absolute_difference_as_percent_of_the_mean_size": 0.8, "mean_absolute_difference_in_changes_between_members_as_percent_of_their_mean_size": 13.0}, "r²SCAN-D4 against ωB97M-V": {"on_each_member's_sign": {"agree": 4, "disagree": 0}, "on_each_pair's_order": {"agree": 5, "disagree": 0, "too_close_to_tell": 1}, "mean_difference": -0.282, "mean_absolute_difference_as_percent_of_the_mean_size": 2.8, "mean_absolute_difference_in_changes_between_members_as_percent_of_their_mean_size": 23.3}, "B2GP-PLYP-D3(BJ) against ωB97M-V": {"on_each_member's_sign": {"agree": 4, "disagree": 0}, "on_each_pair's_order": {"agree": 2, "disagree": 3, "too_close_to_tell": 1}, "mean_difference": -0.682, "mean_absolute_difference_as_percent_of_the_mean_size": 7.1, "mean_absolute_difference_in_changes_between_members_as_percent_of_their_mean_size": 120.0}, "CCSD(T) against ωB97M-V": {"on_each_member's_sign": {"agree": 4, "disagree": 0}, "on_each_pair's_order": {"agree": 5, "disagree": 0, "too_close_to_tell": 1}, "mean_difference": -0.382, "mean_absolute_difference_as_percent_of_the_mean_size": 3.7, "mean_absolute_difference_in_changes_between_members_as_percent_of_their_mean_size": 42.7}}}, {"quantity": "the adiabatic electron affinity, in eV", "methods_and_checks": ["Single points in PySCF, in a triple-zeta basis with diffuse functions (quadruple zeta for CCSD(T)), on ωB97X-D3(BJ) structures, with a shared spin–orbit shift and, unless the value is vertical, zero-point energy. A member may never have been made. Each ion has the lowest form that any start reached. Other isomers weren't searched for, and may lie lower. The check that follows covers only the members that are marked as within it. On 36 measured adiabatic electron affinities of transition metals' compounds (mostly oxides and carbonyls, with only two halides), ωB97M-V is off by a mean of 0.20 eV (9.8%), which passes the limit of 12% that was set beforehand, as do its trends."], "members": [{"member": "IrO", "note": "The methods disagree on the spin of IrO: the doublet is lower in r²SCAN-D4, by up to 0.04 eV. The relaxed IrO is taken as the quartet in every method. The spin–orbit shift, which is only rough for a transition metal's ions, is 0.25 eV for this value.", "ωB97M-V": 1.89, "PBE0-D3(BJ)": 1.97, "r²SCAN-D4": 2.22, "B2GP-PLYP-D3(BJ)": 2.02, "CCSD(T)": 2.19}, {"member": "IrO2", "ωB97M-V": 3.5, "PBE0-D3(BJ)": 3.46, "r²SCAN-D4": 3.51, "B2GP-PLYP-D3(BJ)": 3.44, "CCSD(T)": 3.59}, {"member": "IrO3", "note": "In the reference determinant of CCSD(T), IrO3 is a mixture of spins (⟨S²⟩ is 1.14, against 0.75 for a pure doublet), which makes CCSD(T) and B2GP-PLYP-D3(BJ) less sure.", "ωB97M-V": 3.33, "PBE0-D3(BJ)": 3.22, "r²SCAN-D4": 3.06, "B2GP-PLYP-D3(BJ)": 3.81, "CCSD(T)": 3.2}, {"member": "IrO4", "note": "ωB97M-V is 0.47 eV from CCSD(T) for this value, so the main value is unsure. In B2GP-PLYP-D3(BJ) the adiabatic affinity is above the vertical detachment energy, by up to 0.14 eV in electronic energy, which a method's own lowest structures and states couldn't give. These are single points on ωB97X-D3(BJ)'s, so at least one of the two values is poor there.", "ωB97M-V": 3.67, "PBE0-D3(BJ)": 3.45, "r²SCAN-D4": 3.19, "B2GP-PLYP-D3(BJ)": 2.89, "CCSD(T)": 3.2}], "agreement": {"margin": 0.05, "all methods": {"on_each_member's_sign": {"agree": 4, "disagree": 0}, "on_each_pair's_order": {"agree": 3, "disagree": 3}}, "PBE0-D3(BJ) against ωB97M-V": {"on_each_member's_sign": {"agree": 4, "disagree": 0}, "on_each_pair's_order": {"agree": 5, "disagree": 0, "too_close_to_tell": 1}, "mean_difference": -0.0725, "mean_absolute_difference_as_percent_of_the_mean_size": 3.6, "mean_absolute_difference_in_changes_between_members_as_percent_of_their_mean_size": 17.6}, "r²SCAN-D4 against ωB97M-V": {"on_each_member's_sign": {"agree": 4, "disagree": 0}, "on_each_pair's_order": {"agree": 5, "disagree": 1}, "mean_difference": -0.102, "mean_absolute_difference_as_percent_of_the_mean_size": 8.8, "mean_absolute_difference_in_changes_between_members_as_percent_of_their_mean_size": 49.2}, "B2GP-PLYP-D3(BJ) against ωB97M-V": {"on_each_member's_sign": {"agree": 4, "disagree": 0}, "on_each_pair's_order": {"agree": 3, "disagree": 3}, "mean_difference": -0.0575, "mean_absolute_difference_as_percent_of_the_mean_size": 11.7, "mean_absolute_difference_in_changes_between_members_as_percent_of_their_mean_size": 72.1}, "CCSD(T) against ωB97M-V": {"on_each_member's_sign": {"agree": 4, "disagree": 0}, "on_each_pair's_order": {"agree": 4, "disagree": 1, "too_close_to_tell": 1}, "mean_difference": -0.0525, "mean_absolute_difference_as_percent_of_the_mean_size": 8.0, "mean_absolute_difference_in_changes_between_members_as_percent_of_their_mean_size": 45.9}}}, {"quantity": "the peak of the total cross section for ionisation by electrons, in Å²", "methods_and_checks": ["The binary-encounter-Bethe (BEB) model, on PySCF's Hartree–Fock orbitals with its threshold moved to DFT's ionisation energy, or on G₀W₀'s levels from ωB97X-D3(BJ). Both have core potentials beyond Ne. On 1 measured peak cross section of a transition metal's compound, BEB on Hartree–Fock's levels is off by 0.30 Å² (2.0%), but that is too few to judge."], "members": [{"member": "IrO", "note": "The methods disagree on the spin of IrO: the doublet is lower in r²SCAN-D4, by up to 0.04 eV. The relaxed IrO is taken as the quartet in every method.", "BEB on Hartree–Fock's levels": 7.46, "BEB on G₀W₀'s levels": 8.83}, {"member": "IrO2", "BEB on Hartree–Fock's levels": 7.16, "BEB on G₀W₀'s levels": 8.47}, {"member": "IrO3", "note": "In the reference determinant of CCSD(T), IrO3 is a mixture of spins (⟨S²⟩ is 1.14, against 0.75 for a pure doublet), which makes CCSD(T) and B2GP-PLYP-D3(BJ) less sure.", "BEB on Hartree–Fock's levels": 7.84, "BEB on G₀W₀'s levels": 9.24}, {"member": "IrO4", "BEB on Hartree–Fock's levels": 8.44, "BEB on G₀W₀'s levels": 10.5}], "agreement": {"BEB on G₀W₀'s levels against BEB on Hartree–Fock's levels": {"on_each_member's_sign": {"agree": 4, "disagree": 0}, "on_each_pair's_order": {"agree": 6, "disagree": 0}, "mean_difference": 1.54, "mean_absolute_difference_as_percent_of_the_mean_size": 19.9, "mean_absolute_difference_in_changes_between_members_as_percent_of_their_mean_size": 54.0}}}, {"quantity": "the mean static electronic polarisability, in Å³", "methods_and_checks": ["ωB97M-V without its VV10 term, in PySCF, with all electrons in x2c-TZVPPall and diffuse functions. The polarisability is the electronic part alone, from the dipole in small static fields. The check that follows covers only the members that are marked as within it. On 16 measured polarisabilities (of hydrides, halides, three metallocenes and OsO4), ωB97M-V is off by a mean of 0.31 Å³ (3.6%), which passes the limit of 6% that was set beforehand, as do its trends."], "members": [{"member": "IrO", "note": "The methods disagree on the spin of IrO: the doublet is lower in r²SCAN-D4, by up to 0.04 eV. The relaxed IrO is taken as the quartet in every method.", "ωB97M-V": 6.28}, {"member": "IrO2", "ωB97M-V": 6.06}, {"member": "IrO3", "note": "In the reference determinant of CCSD(T), IrO3 is a mixture of spins (⟨S²⟩ is 1.14, against 0.75 for a pure doublet), which makes CCSD(T) and B2GP-PLYP-D3(BJ) less sure.", "ωB97M-V": 6.76}, {"member": "IrO4", "ωB97M-V": 7.68}]}]}